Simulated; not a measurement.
{"formula": "Cs3PbIn3Br8", "space_group": "R-3m", "property": "band gap", "method": {"name": "HSE06, without phonons or spin–orbit coupling, but for the values that name the coupling", "program": "dft", "known_error": "In our tests on ten halides of Tl or Pb, HSE06 without spin–orbit coupling missed the measured gap by 0.3 eV on average, either way."}, "notes": ["The change that spin–orbit coupling makes to the gap is from HSE06 made self-consistent with it.", "In our tests on five halides of Tl or Pb, HSE06's gap with the coupling was 0.4 to 1.0 eV narrower than the measured one.", "Coordinates of k are in the reciprocal axes of the conventional cell."], "structure": {"cell": {"a": 9.425, "c": 25.006}, "sites": [["Cs", "9d", 0.5, 0, 0.5], ["Pb", "3a", 0, 0, 0], ["In", "9e", 0.5, 0, 0], ["Br", "6c", 0, 0, 0.2584], ["Br", "18h", 0.1534, 0.8466, 0.0696]], "relaxed_in": "r²SCAN+rVV10", "starting_structure": "a calculated one from the Alexandria database"}, "values": {"band_gap_eV": 3.2, "gap_type": "indirect", "valence_top_at": "zone-boundary point k = (0.5, 0, 0.5)", "conduction_bottom_at": "zone-boundary point k = (0, 0, 1.5)", "least_direct_gap_eV": 3.33, "least_direct_gap_at": "zone-boundary point k = (0, 0, 1.5)", "band_gap_with_spin_orbit_eV": 2.96, "least_direct_gap_with_spin_orbit_eV": 3.08}, "ground_state": {"method": "r²SCAN+rVV10", "program": "dft", "energy_above_hull_meV_per_atom": 89, "band_gap_eV": 2.68, "band_gap_with_spin_orbit_eV": 2.45, "magnetic_order": "none"}, "run_times": {"this_property": ["HSE06 single point with band energies, 2 runs (15 atoms, bands at 2 k-points): 26 s (9 k-points) and 43 s (16 k-points) on 16 vCPUs (Intel Xeon).", "HSE06+SOC single point with band energies (15 atoms, 9 k-points, bands at 2 k-points): 2.7 min on 32 vCPUs (Intel Xeon).", "Together these used 1.8 vCPU-hours."]}}